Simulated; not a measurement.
{"subject": "A step of wet etching: the Ge–Ge bond of GeH₂(GeH₃)–GeH₃, attacked in water by Br₂, as an oxidant, with 3 further water molecules", "context": "The cluster is a free molecule that stands for one site of germanium, with no lattice to hold it. The etchant is met in bromine water, and HBr with an oxidant. Clusters and etchants are crossed systematically, so this needn't be a workable etch, and one step's rate isn't a film's etch rate.", "cluster_smiles": "[GeH3][GeH2:1][GeH3:2]", "etchant_smiles": "[Br:3][Br:4]", "numbered_atoms": "1 is the centre, 2 leaves it, and 3 or an atom like it attacks, and parts from 4. Protons on N, O, S and halogens are free to move, so the names are of the starting forms.", "total_charge": 0, "method": {"search": "A learned potential (OrbMol-v2), with a correction for the solvent that we fitted to DFT, searched at random for the complexes, intermediates and saddles, with protons passing directly or by way of the other molecules. It kept only paths on which the named etchant breaks the named bond, though a water may bind the centre too, and which leave the cluster's other bonds whole. So an attack by another of the molecules, on another bond or on a capping group may be faster. Most of that search ran on a quicker network that we taught to copy the potential, which then refined the lowest. All structures are closed shells, so no path by way of radicals, or of the solid's own electrons and holes, was searched.", "structures_and_vibrations": "B3LYP-D4 in PySCF, in a C-PCM continuum of water with SMD's radii (but at least 2 Å for metals), then converged the lowest candidates, followed each saddle downhill to both its ends by relaxations in short steps, and gave the vibrations, by differences of its forces. Its basis is def2-SVP on H to F, and def2-TZVP on heavier atoms without the main groups' f functions, with diffuse functions on N, chalcogens and halogens. Every structure, vibration and energy here is from DFT or beyond. ", "energies": "Final energies are single points by PySCF, in the def2-TZVPD basis with density fitting, in SMD's continuum of water at 25 °C, with SMD18's radii for Br and I and at least 2 Å for each metal. Elements past Kr have def2's scalar-relativistic core potentials, and there is no other relativity, no spin–orbit coupling and no counterpoise correction. The second continuum is C-PCM, with 1.2 times the van der Waals radii (1.32 Å for H, and at least 2.4 Å for metals) and no surface tensions. The values in a vacuum are on the same structures. There most ions with two or more negative charges don't bind their last electrons, which only the basis holds in. CCSD(T) is a composite estimate of its basis limit in a vacuum, with ωB97M-V's solvation energy added: Hartree–Fock in quadruple zeta, MP2's correlation extrapolated from triple and quadruple zeta (both by PySCF), and Psi4's DLPNO-CCSD(T) less its local MP2 in triple zeta, with its normal cut-offs, but for a tight one on pairs and looser ones on triples. The bases are jun-cc-pV(n+d)Z for H, B to F and Al to Cl, cc-pwCVnZ for the d block, and aug-cc-pwCVnZ less its highest diffuse shell for the heavier p block, with core potentials from Cu on. The d block's outer cores and the heavier p block's d shells are correlated, and other cores are frozen. On 14 small reactions of ours, the local approximation was 0.014 eV (0.6% of their mean size) from canonical CCSD(T) on average, and at most 0.04 eV (3%), and bound every complex a little too weakly.", "charges_and_bond_orders": "Charges, Wiberg's bond orders (both in intrinsic atomic orbitals) and frontier levels are ωB97M-V's in SMD. Atoms are numbered by their lines in that point's own structure, and angles are in degrees.", "free_energies": "A free energy adds to each method's energy the zero-point and thermal terms of a rigid rotor and harmonic oscillator, with Grimme's free-rotor entropy for soft modes, at 1 mol/L. Each state is the lowest arrangement that was found for it, with no symmetry number or entropy of conformers, so values are for one bond. Changes of conformer and of hydrogen bonds, the moves of protons away from an intermediate's centre or within the reactants' and products' complexes, and a metal's uptake of water are all taken to be fast.", "barriers_and_rates": "The barrier is the largest rise in free energy along the path, from the separate reactants, their complex, or any intermediate that is reached before that rise's top. B3LYP-D4, with estimated thermal terms, judges which minima off the path are so reached. But where such a minimum seemed deep enough to raise the barrier, and its way in lay within about 30 kJ/mol of that top, ωB97M-V at 25 °C settles it for all methods. Every method's barrier is along the path that is lowest by ωB97M-V, which needn't be its own lowest. Rates are Eyring's, with no tunnelling or recrossing. The continuum is that of pure water at 25 °C at every temperature, which is a rough stand-in for a hot or concentrated bath, and its own entropy is counted in the energy. Bringing molecules together costs a gas's entropy here, so a barrier from the separate reactants probably grows too fast with temperature, by roughly 15 kJ/mol in 100 K, and these rates give no reliable activation energy."}, "known_errors": "These calculations missed their check against measurements, in every method. On 31 measured rates of molecules in water, ωB97M-V's barriers are 13 kJ/mol (17%) off on average, which is over a hundredfold in rate. It orders 49 of 53 clearly different pairs of molecules' rates rightly, but its differences are about as far off as the measured ones are large. Against 19 etch rates of Si, Ge and their compounds, each taken as one site's barrier, it's 27 kJ/mol (30%) off, and orders only 16 of 21 clear pairs rightly, so it doesn't predict selectivities. Its 22 activation energies are 30 kJ/mol (51%) too low on average. No molecule tested an oxidation, fluoride's attack on Si, or any bond of Si or Ge but Si–O, and nothing tested HfO₂, ZrO₂, a low-k film or any III–V compound but AlN. For bonds of Ge, ωB97M-V rightly makes SiGe slower than Si in TMAH, but with a barrier 40 kJ/mol (46%) too high. That of Ge in H₂O₂ is 57 (83%) too high, which wrongly makes it slower than Si there, though it really etches far faster. The products' complex is the lowest oxidised form that was found, which may lie further steps beyond the last saddle. In our own tests, three new searches in place of the one, with an earlier and less thorough way of following them up, moved 102 barriers by 4 kJ/mol (6%) on average, 13 of them by over 10, and by at most 26. Converging and vibrating the structures again in a triple-zeta basis on every atom moved 21 smaller cases' barriers by 1.2 kJ/mol (1.4%) on average, and by at most 4. The forces leave out the grid's response. Adding it, on a finer grid, moved 34 structures' free energies by 0.3 kJ/mol on average (0.4% of a typical barrier), and by at most 3.", "separate_reactants": {"about": "The zero of every level is the cluster alone at 1 mol/L, and the etchant together with its waters at 1 mol/L, each in the continuum.", "cluster": {"centre": "Ge2", "centre's_charge": 0.15, "centre's_neighbours": [{"atoms": "Ge2–Ge3", "group": "GeH₃, which leaves", "length_ang": 2.437, "bond_order": 0.99, "charge": 0.28}, {"atoms": "Ge2–Ge1", "group": "GeH₃", "length_ang": 2.437, "bond_order": 0.99, "charge": 0.28, "angle_from_the_leaving_atom": 111}, {"atoms": "Ge2–H7", "group": "H", "length_ang": 1.546, "bond_order": 0.97, "charge": -0.08, "angle_from_the_leaving_atom": 110}, {"atoms": "Ge2–H8", "group": "H", "length_ang": 1.546, "bond_order": 0.97, "charge": -0.08, "angle_from_the_leaving_atom": 110}], "highest_filled_eV": -9.348, "lowest_empty_eV": 1.337}, "etchant_with_its_waters": {"molecules": "Br₂ + 3 H₂O", "highest_filled_eV": -10.141}}, "mechanism": "oxidation in one step", "lowest_path_found": [{"point": "the reactants' complex", "molecules": "Ge₃H₈ + Br₂ + 3 H₂O", "free_energy_at_25_C_kJ_per_mol": {"ωB97M-V": 51.8, "PBE0-D3(BJ)": 26.6, "r²SCAN-D4": 22.3, "LC-ωPBE-D3(BJ)": 54.4, "ωB97M-V in C-PCM": 78.3}, "energy_without_thermal_terms_by_ωB97M-V_kJ_per_mol": -1.3, "centre": "Ge2", "centre's_charge": 0.23, "centre's_neighbours": [{"atoms": "Ge2–Ge3", "group": "GeH₃, which leaves", "length_ang": 2.441, "bond_order": 0.97, "charge": 0.31}, {"atoms": "Ge2–Ge1", "group": "GeH₃", "length_ang": 2.439, "bond_order": 0.98, "charge": 0.31, "angle_from_the_leaving_atom": 118}, {"atoms": "Ge2–H12", "group": "H", "length_ang": 1.542, "bond_order": 0.97, "charge": -0.05, "angle_from_the_leaving_atom": 113}, {"atoms": "Ge2–H13", "group": "H", "length_ang": 1.635, "bond_order": 0.69, "charge": -0.11, "angle_from_the_leaving_atom": 102}]}, {"point": "saddle 1", "what": "Between the two ends of its descents, Ge2–Br4 forms, Ge3–Br4 forms, Ge2–Ge3 breaks and Br4–Br5 breaks.", "unstable_mode_per_cm": "129i", "that_mode_mostly_changes": ["Br4–Br5", "Ge2–Ge3", "Ge3–Br4", "Ge2–Br4"], "free_energy_at_25_C_kJ_per_mol": {"ωB97M-V": 103.8, "PBE0-D3(BJ)": 69.9, "r²SCAN-D4": 61.6, "LC-ωPBE-D3(BJ)": 118.2, "ωB97M-V in C-PCM": 130.5}, "energy_without_thermal_terms_by_ωB97M-V_kJ_per_mol": 48.3, "centre": "Ge2", "centre's_charge": 0.19, "centre's_neighbours": [{"atoms": "Ge2–Ge3", "group": "GeH₃(Br), which leaves", "length_ang": 2.738, "bond_order": 0.58, "charge": 0.39}, {"atoms": "Ge2–Ge1", "group": "GeH₃", "length_ang": 2.471, "bond_order": 0.9, "charge": 0.33, "angle_from_the_leaving_atom": 89}, {"atoms": "Ge2–Br4", "group": "Br(Br)(Ge)", "length_ang": 2.813, "bond_order": 0.34, "charge": 0.03, "hydrogen_bonds_accepted": 0, "angle_from_the_leaving_atom": 63}, {"atoms": "Ge2–H12", "group": "H", "length_ang": 1.536, "bond_order": 0.96, "charge": -0.06, "angle_from_the_leaving_atom": 115}, {"atoms": "Ge2–H13", "group": "H", "length_ang": 1.537, "bond_order": 0.96, "charge": -0.05, "angle_from_the_leaving_atom": 120}], "other_changing_bonds": [{"atoms": "Ge3–Br4", "length_ang": 2.883, "bond_order": 0.28}, {"atoms": "Br4–Br5", "length_ang": 2.631, "bond_order": 0.49}], "other_imaginary_modes_counted_as_real_per_cm": ["10i"]}, {"point": "the products' complex", "molecules": "Ge₂H₅Br + GeH₅O⁺ + Br⁻ + 2 H₂O", "free_energy_at_25_C_kJ_per_mol": {"ωB97M-V": -194.8, "PBE0-D3(BJ)": -186.2, "r²SCAN-D4": -185.4, "LC-ωPBE-D3(BJ)": -199.5, "ωB97M-V in C-PCM": -183.3}, "energy_without_thermal_terms_by_ωB97M-V_kJ_per_mol": -263.3, "centre": "Ge2", "centre's_charge": 0.43, "centre's_neighbours": [{"atoms": "Ge2–Ge3", "group": "GeH₃(O), which leaves", "length_ang": 4.333, "bond_order": 0, "charge": 0.84}, {"atoms": "Ge2–Ge1", "group": "GeH₃", "length_ang": 2.436, "bond_order": 0.97, "charge": 0.29}, {"atoms": "Ge2–Br5", "group": "Br", "length_ang": 2.397, "bond_order": 0.85, "charge": -0.35, "hydrogen_bonds_accepted": 0}, {"atoms": "Ge2–H12", "group": "H", "length_ang": 1.535, "bond_order": 0.95, "charge": -0.07}, {"atoms": "Ge2–H13", "group": "H", "length_ang": 1.54, "bond_order": 0.94, "charge": -0.07}]}], "barrier": {"at_25_C_kJ_per_mol": {"ωB97M-V": 103.8, "PBE0-D3(BJ)": 69.9, "r²SCAN-D4": 61.6, "LC-ωPBE-D3(BJ)": 118.2, "ωB97M-V in C-PCM": 130.5}, "range_over_the_methods_kJ_per_mol": 68.9, "that_range_as_percent_of_ωB97M-V's_barrier": 66, "by_ωB97M-V_it_runs": "from the separate reactants to saddle 1", "its_parts_by_ωB97M-V_kJ_per_mol": {"energy_in_a_vacuum": 92.3, "the_continuum": -44.0, "zero_point_energy": 3.4, "thermal_enthalpy": 3.3, "minus_T_times_entropy": 48.8}, "the_same_rise_by_the_structures'_B3LYP-D4_kJ_per_mol": 73.9}, "rates": [{"celsius": 25, "barrier_by_ωB97M-V_kJ_per_mol": 103.8, "log10_of_the_rate_per_second_with_1_mol_per_L_of_etchant": {"ωB97M-V": -5.4, "PBE0-D3(BJ)": 0.6, "r²SCAN-D4": 2.0, "LC-ωPBE-D3(BJ)": -7.9, "ωB97M-V in C-PCM": -10.1}, "log10_of_the_dilute_rate_constant_from_the_separate_reactants_by_ωB97M-V_L_per_mol_s": -5.4}, {"celsius": 80, "barrier_by_ωB97M-V_kJ_per_mol": 113.5, "log10_of_the_rate_per_second_with_1_mol_per_L_of_etchant": {"ωB97M-V": -3.9, "PBE0-D3(BJ)": 1.1, "r²SCAN-D4": 2.3, "LC-ωPBE-D3(BJ)": -6.1, "ωB97M-V in C-PCM": -7.9}}], "net_reaction": {"about": "That bond's reaction with the neutral reagent, between separate molecules in the continuum with no explicit water, each at 1 mol/L but for water, which is pure. The path's own products may differ from these, as by taking up water. Against eight measured equilibria, ωB97M-V's net reactions are 28 kJ/mol (109%) too favourable for the four in which HF replaces a borate's OH, and 6 (47%) off on average for the rest.", "smiles": "BrBr + [GeH3][GeH2][GeH3] >> [GeH3][Br] + [GeH3][GeH2][Br]", "free_energy_at_25_C_kJ_per_mol": {"ωB97M-V": -241.0, "PBE0-D3(BJ)": -233.3, "r²SCAN-D4": -236.3, "LC-ωPBE-D3(BJ)": -240.6, "CCSD(T)": -232.7, "ωB97M-V in C-PCM": -228.8}, "energy_without_thermal_terms_by_ωB97M-V_kJ_per_mol": -239.8}, "other_saddles_or_held_points": {"about": "These are the structures' own B3LYP-D4 energies, with no thermal terms, above the reactants' complex. None is on the paths above.", "list": [{"between": ["the products' complex", "a side reaction's product"], "is_a_saddle": true, "energy_kJ_per_mol": 44.6, "changing_bonds_ang": ["Ge–Ge 2.64", "Ge–Br 3.01", "Ge–Br 2.93", "Br–Br 2.54", "Br–H 2.90"]}]}, "starts_in_the_search": 8178, "series": ["Ge–GeH₃, with H or GeH₃ on the centre, in which what changes is the number of GeH₃ groups on the centre", "Ge(GeH₃)–GeH₃, with H or OH on the centre, in which what changes is the number of OH groups on the centre", "Ge(GeH₃)–GeH₃, with H or F on the centre, in which what changes is the number of F groups on the centre", "MH₂ with two M′H₃ groups, one of which leaves, in which what changes is the elements M and M′", "GeH₂(GeH₃)–GeH₃ with each etchant"], "structures_ang": {"the separate cluster": ["Ge 0.078 -1.775 1.013", "Ge -0.942 0.286 0.205", "Ge 0.616 1.564 -1.163", "H 1.325 -1.458 1.865", "H -0.905 -2.591 1.881", "H 0.518 -2.656 -0.175", "H -2.202 -0.053 -0.624", "H -1.400 1.145 1.406", "H -0.028 2.865 -1.689", "H 1.074 0.728 -2.376", "H 1.867 1.945 -0.344"], "the reactants' complex": ["Ge -0.232 2.507 -1.179", "Ge 1.204 1.252 0.342", "Ge 0.375 0.807 2.595", "Br 3.256 -3.240 -2.750", "Br 2.180 -1.461 -1.364", "O -1.437 -0.760 -2.873", "O -1.919 -0.856 -0.153", "O -0.371 -2.661 1.271", "H -1.702 2.195 -0.853", "H 0.038 4.011 -0.984", "H 0.078 2.106 -2.633", "H 2.679 1.703 0.308", "H 1.251 -0.244 -0.316", "H 1.047 -0.460 3.155", "H 0.712 2.016 3.488", "H -1.149 0.608 2.535", "H -0.802 -0.046 -3.029", "H -1.560 -0.773 -1.894", "H -1.805 0.014 0.259", "H -1.343 -1.462 0.369", "H -0.893 -3.018 2.006", "H 0.391 -2.240 1.700"], "saddle 1": ["Ge -2.783 -1.590 -0.975", "Ge -0.958 -0.059 -1.630", "Ge -1.150 1.122 0.833", "Br 0.570 2.260 -1.182", "Br 2.263 4.151 -1.875", "O 0.672 -2.061 1.291", "O 3.190 1.566 1.674", "O 2.702 -0.637 0.074", "H -3.178 -2.359 -2.252", "H -3.963 -0.763 -0.442", "H -2.257 -2.546 0.108", "H 0.348 -0.830 -1.876", "H -1.410 0.708 -2.882", "H -2.180 2.243 0.663", "H 0.061 1.491 1.690", "H -1.785 -0.167 1.388", "H -0.088 -2.217 0.708", "H 0.307 -1.535 2.020", "H 2.322 1.931 1.904", "H 2.986 0.796 1.091", "H 2.381 -0.364 -0.799", "H 1.950 -1.140 0.469"], "the products' complex": ["Ge -1.612 -1.853 -1.706", "Ge -1.956 -1.739 0.703", "Ge 2.200 -1.077 -0.332", "Br 0.555 4.426 0.696", "Br -2.670 0.490 1.215", "O 0.914 0.165 0.260", "O 1.338 1.668 2.272", "O -0.040 1.918 -1.324", "H -0.518 -0.869 -2.142", "H -1.206 -3.291 -2.075", "H -2.943 -1.495 -2.391", "H -0.723 -1.950 1.594", "H -3.133 -2.598 1.203", "H 1.427 -2.394 -0.373", "H 2.622 -0.545 -1.700", "H 3.267 -0.995 0.758", "H 1.110 0.712 1.111", "H 0.511 0.819 -0.427", "H 0.696 1.507 2.983", "H 1.093 2.552 1.897", "H -0.998 1.809 -1.439", "H 0.066 2.741 -0.781"]}, "run_times": ["search by a learned potential (OrbMol-v2) plus a model of solvation, 3 runs (11 to 22 atoms): 83 to 1,658 s each on 16 vCPUs (AMD EPYC).", "convergence of saddles, with the descents to their ends, by B3LYP-D4 in C-PCM water, in PySCF, 3 runs (22 atoms): 979 to 3,365 s each on 8 vCPUs (AMD EPYC, Intel Xeon).", "relaxation of the lowest candidates by B3LYP-D4 in C-PCM water, in PySCF, 2 runs (22 atoms): 885 to 901 s each on 8 vCPUs (AMD EPYC, Intel Xeon).", "vibrations by B3LYP-D4 in C-PCM water, in PySCF, 3 runs (22 atoms): 940 to 1,732 s each on 16 vCPUs (AMD EPYC, Intel Xeon).", "def2-TZVPD single points in PySCF, in four functionals in SMD water, and in ωB97M-V also in C-PCM and a vacuum, 10 runs (2 to 22 atoms): 29 to 1,827 s each on 4 vCPUs (AMD EPYC, Intel Xeon).", "relaxation of the lowest candidates by B3LYP-D4 in C-PCM water, in PySCF, 5 runs (2 to 11 atoms): 15 to 268 s each on 4 vCPUs (AMD EPYC).", "vibrations by B3LYP-D4 in C-PCM water, in PySCF, 5 runs (2 to 11 atoms): 10 to 253 s each on 4 vCPUs (AMD EPYC, Intel Xeon).", "search by a learned potential (OrbMol-v2) plus a model of solvation, 3 runs (2 to 8 atoms): 14 to 19 s each on 4 vCPUs (AMD EPYC)."]}